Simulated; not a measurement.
{"formula": "Ba2HgS3", "space_group": "Pnma", "property": "effective masses", "method": {"name": "r²SCAN+rVV10 without spin–orbit coupling or phonons, as the bare bands' conductivity masses, averaged over each edge's carriers at 300 K", "program": "The DFT code and BoltzTraP2 26.3.1", "known_error": "In our tests against HSE06 with spin–orbit coupling, r²SCAN's mean masses were 8% off for the electrons of 12 semiconductors and 13% off for the holes of nine, which were mostly too light."}, "notes": ["A carrier's mass is the harmonic mean over directions.", "The distance to the next band is the least at one k-point, among the states within 0.1 eV of the edge.", "Spin–orbit coupling on its heavy atoms can change the masses markedly.", "The remaining notes are on the crystal's structure and ground state.", "The gap in r²SCAN+rVV10 is typically 20 to 30% too narrow, by our tests."], "values": {"electron_mass_mₑ": 0.34, "electron_masses_by_direction_mₑ": {"along b": 0.23, "along a": 0.39, "along c": 0.54}, "electron_density_of_states_mass_mₑ": 0.34, "effective_density_of_conduction_states_at_300_K_per_cm3": 5e+18, "conduction_bottom_at": "Γ", "distance_to_the_next_conduction_band_eV": 0.19, "hole_mass_mₑ": 1.9, "hole_masses_by_direction_mₑ": {"along c": 1.2, "along a": 1.9, "along b": 3.4}, "hole_density_of_states_mass_mₑ": 2.1, "effective_density_of_valence_states_at_300_K_per_cm3": 7.7e+19, "valence_top_at": "Γ", "distance_to_the_next_valence_band_eV": 0.0}, "structure": {"cell": {"a": 8.92, "b": 4.35, "c": 17.266}, "sites": [["Ba", "4c", 0.076, 0.25, 0.2149], ["Ba", "4c", 0.2411, 0.25, 0.9602], ["Hg", "4c", 0.1242, 0.25, 0.6329], ["S", "4c", 0.015, 0.25, 0.404], ["S", "4c", 0.189, 0.25, 0.7778], ["S", "4c", 0.3845, 0.25, 0.5717]], "relaxed_in": "r²SCAN+rVV10", "starting_structure": "a calculated one from the Materials Project"}, "ground_state": {"method": "r²SCAN+rVV10", "program": "dft", "energy_above_hull_meV_per_atom": 0, "magnetic_order": "none"}, "run_times": {"this_property": ["r²SCAN+rVV10 single point with band energies, 6 runs (24 atoms, 16 k-points): from 13 s (bands at 24 k-points) to 63 s (bands at 320 k-points) on 16 vCPUs (AMD EPYC), summing to 3.6 min.", "BoltzTraP2, band interpolation and Boltzmann transport (24 atoms, 11 bands, 435 irreducible k-points): 10 s on 4 vCPUs (AMD EPYC).", "Together these used 58 vCPU-minutes."]}}